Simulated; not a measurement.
{"formula": "C13H14Co", "space_group": "Pc", "property": "refractive index and optical absorption", "method": {"name": "r²SCAN+rVV10 by independent particles, moved to HSE06's gap, without excitons, local fields, phonons or spin–orbit coupling", "program": "dft", "known_error": "We have no test on magnets, and in our tests on 54 other crystals with direct gaps over 1.2 eV, it missed the refractive index measured below the gap by 3% on average."}, "notes": ["HSE06 can open a false gap in a magnetic chalcogenide, pnictide or intermetallic compound of V, Cr, Fe, Co or Ni that is really a metal, or make a real gap far too wide: in one of our tests three times the measured one.", "The onsets share the error of HSE06's gap. In our tests on 44 magnetic insulators of 3d metals, HSE06 missed the measured gap, mostly an edge of absorption, by 0.7 eV on average, and was usually too wide.", "The remaining notes are on the crystal's structure and ground state.", "Without a U, the gap in r²SCAN+rVV10 of a compound with moments on an open d shell can be several times too narrow.", "r²SCAN+rVV10 can choose the wrong magnetic order, or give one to a crystal that really has none."], "caution": "Some of these results are doubtful; see the notes after them.", "structure": {"cell": {"a": 6.131, "b": 7.153, "c": 11.11, "beta": 111.01}, "sites": [["Co", "2a", 0.0002, 0.1213, 0.0001], ["C", "2a", 0.0398, 0.3614, 0.8986], ["C", "2a", 0.0448, 0.1566, 0.456], ["C", "2a", 0.0901, 0.3951, 0.0331], ["C", "2a", 0.0921, 0.0563, 0.6612], ["C", "2a", 0.2665, 0.0709, 0.5072], ["C", "2a", 0.29, 0.0055, 0.1307], ["C", "2a", 0.3198, 0.4524, 0.1311], ["C", "2a", 0.4157, 0.3186, 0.2463], ["C", "2a", 0.4869, 0.125, 0.2132], ["C", "2a", 0.7077, 0.2962, 0.944], ["C", "2a", 0.8099, 0.2905, 0.8456], ["C", "2a", 0.8773, 0.3665, 0.0577], ["C", "2a", 0.938, 0.1499, 0.5522], ["H", "2a", 0.0603, 0.0254, 0.7487], ["H", "2a", 0.1629, 0.3728, 0.8496], ["H", "2a", 0.286, 0.3023, 0.2924], ["H", "2a", 0.2998, 0.4087, 0.6677], ["H", "2a", 0.3891, 0.0499, 0.4587], ["H", "2a", 0.4477, 0.4681, 0.0838], ["H", "2a", 0.5685, 0.3838, 0.3183], ["H", "2a", 0.5792, 0.0518, 0.3039], ["H", "2a", 0.5316, 0.2541, 0.9315], ["H", "2a", 0.6141, 0.1408, 0.1653], ["H", "2a", 0.7215, 0.2449, 0.7473], ["H", "2a", 0.7701, 0.2093, 0.5418], ["H", "2a", 0.8584, 0.3856, 0.1501], ["H", "2a", 0.9694, 0.2229, 0.3628]], "relaxed_in": "r²SCAN+rVV10", "starting_structure": "a measured one from the Crystallography Open Database"}, "values": {"refractive_index_at_long_wavelengths": 1.82, "electronic_permittivity": 3.32, "refractive_index_at_589_nm": 1.86, "refractive_index_at_589_nm_by_polarisation": {"at 33° from c": 1.8, "at 54° from a": 1.85, "along b": 1.94}, "birefringence_at_long_wavelengths": 0.113, "birefringence_at_589_nm": 0.141, "abbe_number": null, "onset_of_direct_absorption_at_1_per_μm_eV": 3.44, "onset_above_band_gap_eV": 1.08, "onset_of_direct_absorption_at_10_per_μm_eV": 3.49, "direct_absorption_at_589_nm_per_μm": 0, "efficiency_of_an_ideal_solar_cell_0.5_μm_thick_by_direct_absorption_percent": 2.1}, "ground_state": {"method": "r²SCAN+rVV10", "program": "dft", "energy_above_hull_meV_per_atom": 168, "magnetic_order": "antiferromagnetic"}, "notes_on_the_results": {"notes": ["Every transition is moved up by 1.51 eV, which makes the least direct gap 2.36 eV, as in HSE06. That is also its band gap.", "The transition across r²SCAN+rVV10's least direct gap is forbidden or nearly so: its Kane energy 2|p|²/m is under 0.01 eV. The first transition at that point whose mean Kane energy is 1 eV or more lies 3.02 eV higher.", "Direct absorption that is under 1 per μm, but can still matter in a thick piece, begins at the least direct gap of 2.36 eV.", "Some polarisation reaches 1 per μm at 2.42 eV, and each has done so by 3.95 eV. But they don't all reach it at once until 4.56 eV.", "Up to 9 eV, the mean ε₂, smoothed by 0.1 eV, has 6 peaks, of which the lowest in energy and the most prominent are 0.35 at 3.5 eV, 3.2 at 5.5 eV, 3.0 at 6.7 eV and 4.6 at 8.1 eV.", "The mean index rises by 0.0164 from 656 to 486 nm, for an Abbe number of 52.5, which doesn't count, since the crystal absorbs at or near those wavelengths.", "Sunlight (AM1.5G) offers 8.1 mA/cm² above the band gap of 2.36 eV, of which a film 500 nm thick on a mirror, with no reflection at its front, absorbs 1.1. With only the radiative loss of a perfect absorber with that gap, a film's efficiency would be 2.1%. That is as uncertain as the absorption near the edge.", "The shift exceeds the gap that it corrects, so the strength of the absorption near the edge is uncertain. Where that absorption is strong, the index is uncertain too, even at long wavelengths. In a magnet one shift for all transitions is crude, and those within an ion's own shell, which colour many such crystals, are missing.", "The remaining notes are on the crystal's structure and ground state.", "Its volume ends 6% smaller than in the measured structure from which it began. The calculation leaves out thermal and zero-point expansion."]}, "run_times": {"this_property": ["HSE06 single point with band energies (112 atoms, 12 k-points, bands at 3 k-points, spin-polarised): 2.4 min on 32 vCPUs (Intel Xeon).", "r²SCAN+rVV10 single point with independent-particle optics (112 atoms, 45 k-points, 427 bands, k·p interpolation between the k-points, spin-polarised): 4.1 min on 16 vCPUs (Intel Xeon).", "r²SCAN+rVV10 single point with independent-particle optics (112 atoms, 45 k-points, 1 k-point for the optics, 150 empty bands, spin-polarised): 3.5 min on 16 vCPUs (AMD EPYC).", "Together these used 3.3 vCPU-hours."]}}